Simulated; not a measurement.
{"material": "amorphous SiO₂/largely crystalline HfO₂ with an oxide layer of Ho, at 3.6×10¹⁴ cations/cm²", "family": "thinner and thicker dipole layers between amorphous silica and largely crystalline hafnia", "design": {"dopant": "Ho", "codopant": null, "share": 50, "cations": 4}, "added_cations_1e14_per_cm2": {"Ho": 3.63}, "method": "Learned potentials made this structure. NEP89 quenched the two films, and PET-MAD relaxed them, and then, with every mass set to 25 u, melted the middle of the stack at 5000 K, held it at 3200 K for 4.5 ps, cooled it to 1400 K in 9 ps and then to 100 K, and relaxed it. r²SCAN in our DFT code at 500 eV (PAW, Γ point, dipole correction) then relaxed it for up to 12 steps, towards 0.12 eV/Å. Atoms tagged 0 stayed where the potentials put them, and those tagged 2 moved as one body. The undoped stacks' and crystalline oxides' values were calculated beforehand in our DFT code, with the same PAW files. A threshold shift is the vacuum step of a blank, which is the same stack with a layer of HfO₂, less this stack's. The learned potential is poor for open 4f shells, so it melted Y in place of Ho, and only the DFT relaxation tells the two apart. There Ho is trivalent, with its 4f electrons held in the core, so their levels are left out of the gap. The blank's layer has as many cations as this one. What HSE06 adds to the blank is taken from a blank with eight. No cell was tested for whether bonds still join the silica to the hafnia.", "check_against_measurements": "At this dose the method failed its check. With La, Al and Y, mean shifts from the blank were 0.165 V off, where predicting no shift gives 0.166, though the three came out in the measured order. From the stack with no layer, which wasn't the check's zero, they were 0.05 V off. The measured values were interpolated or scaled from other doses, and the other elements and quantities are unchecked at this one. No measured shift was compared for Ho.", "limits": "There is no silicon channel, gate metal or fixed charge, and the layer was put at the interface by hand. The potentials have no explicit long-range electrostatics. PET-MAD's energies favour large dipoles more than r²SCAN's do, so it probably exaggerates differences between layers. The slab's free faces can set its gap. The melt's height is fixed by an assumed volume for each oxide, which the added thickness mostly repeats.", "note": "This is one small glass. Its step scatters from glass to glass by 0.6 to 1.2 V, depending on the layer, so only the mean of many is a prediction. A state's shares are as our DFT code divides it among the atoms, and another division would give other shares.", "caution": "Some of these results are doubtful; see the notes after them.", "zero_of_the_shifts": "The blank only adds HfO₂ to HfO₂, which should shift nothing, yet its vacuum step lies 0.21 ± 0.05 V from that of the stack with no layer, for an unknown cause. So the zero of these shifts is unsure by about that much, and those from the blank were mostly more negative than the measured ones. This layer's mean shift is negative from the blank and positive from the stack with no layer, so the calculation doesn't show which way it moves a threshold.", "threshold_shift_of_all_cells_V": {"mean": -0.063, "standard_error": 0.062, "cells": 128, "mean_from_the_stack_with_no_layer": 0.15}, "r2SCAN": {"vacuum_step_hafnia_less_silica_eV": -1.22, "slab_gap_eV": 4.539, "highest_filled_state_shares": {"O": 0.95, "Si": 0.0, "Hf": 0.05, "Ho": 0.0}, "lowest_empty_state_shares": {"O": 0.57, "Si": 0.03, "Hf": 0.27, "Ho": 0.12}, "threshold_shift_V": 0.303, "largest_force_left_eV_per_angstrom": 0.048, "dopants": {"Ho": {"effective_coordination_number": 4.85, "oxygen_bond_angstrom": 2.211, "share_of_its_oxygens_on_Si": 0.35, "share_of_its_oxygens_on_Hf": 0.71}}, "Si_O_Si_bridges": 44, "oxygens_on_one_Si": 8, "O_O_bonds": 0}, "structure_from_the_learned_potentials": {"cell_angstrom": [10.5, 10.5, 27.0], "elements": "O Si O O O O O O Si Si O O O Si O O O Si O O Si O O O Si Si O Si Si Si Si O O O O O O Si Si O Si O Si O O O O O Si Si O O O Si O O O Si O O Si O Si O O Si Si O O O O O Hf O O O Hf O O O O O O O O O Hf O Hf O O O O O O O Hf O O O O O Hf O Hf O O O Hf O Hf Hf Hf O O O Hf O Hf Hf O O O Hf Hf O Hf O Hf O O Hf O O O Hf O Hf Hf Hf O Hf O O O O O Ho O Ho O O Ho Ho", "tags": "1100001100011111010100011011000110001000100101011100010010010101011010002121112222112222121221221112211112122222121211112112212221221111121221111111111111", "positions_angstrom": [[10.026, 4.2, 12.056], [0.74, 1.216, 9.192], [7.84, 9.416, 5.607], [8.157, 5.403, 7.397], [1.144, 0.239, 5.854], [3.814, 4.537, 5.595], [8.538, 8.565, 12.522], [6.907, 0.872, 9.57], [5.002, 1.686, 6.13], [2.759, 5.348, 6.557], [5.724, 2.92, 5.384], [5.151, 2.302, 13.588], [4.305, 0.113, 9.481], [3.196, 0.251, 10.676], [7.621, 5.426, 11.404], [5.131, 5.083, 12.367], [7.448, 3.324, 8.905], [9.204, 5.349, 11.21], [1.737, 1.59, 7.976], [3.132, 9.541, 11.763], [8.158, 5.497, 5.769], [0.932, 2.723, 5.656], [3.029, 6.828, 5.976], [9.435, 5.074, 9.647], [9.845, 8.271, 11.665], [9.995, 9.21, 8.66], [9.764, 8.578, 10.109], [10.037, 2.604, 11.55], [6.322, 9.556, 6.173], [4.019, 7.942, 6.591], [8.679, 4.283, 8.447], [5.444, 5.868, 9.908], [10.056, 6.64, 11.802], [1.177, 5.092, 6.456], [6.14, 9.698, 7.791], [0.122, 8.522, 5.611], [0.225, 1.77, 12.703], [4.744, 5.787, 8.453], [5.435, 4.437, 5.838], [9.903, 0.354, 8.709], [6.046, 5.956, 11.436], [5.652, 0.36, 5.513], [0.051, 3.935, 6.234], [5.9, 2.812, 10.989], [9.838, 3.474, 7.629], [8.482, 2.277, 11.183], [8.956, 8.503, 7.647], [1.682, 0.28, 10.125], [2.079, 8.855, 12.786], [7.224, 2.332, 10.177], [4.578, 7.365, 8.028], [5.369, 8.294, 5.76], [9.338, 4.465, 5.28], [7.313, 7.788, 13.339], [8.583, 6.984, 5.369], [2.973, 9.179, 6.501], [0.305, 2.471, 10.117], [1.333, 9.26, 6.458], [5.412, 1.902, 7.675], [2.079, 9.555, 14.264], [9.041, 8.372, 6.025], [3.544, 1.65, 11.459], [1.845, 1.586, 6.356], [6.984, 9.108, 14.286], [5.596, 4.886, 7.4], [5.059, 1.855, 12.0], [5.644, 0.519, 8.633], [3.397, 1.702, 5.947], [0.458, 9.218, 12.396], [3.217, 5.222, 8.14], [0.969, 8.95, 8.014], [6.674, 5.241, 5.14], [6.244, 7.62, 21.434], [6.231, 7.439, 12.152], [10.2, 5.881, 21.807], [9.114, 4.323, 16.133], [7.698, 9.283, 16.594], [9.136, 2.332, 18.07], [2.142, 9.377, 21.855], [4.947, 9.369, 21.804], [2.46, 4.122, 20.031], [10.241, 4.133, 19.844], [6.435, 0.53, 16.013], [6.395, 5.829, 17.913], [2.142, 5.872, 21.849], [7.716, 0.623, 20.043], [6.242, 0.62, 21.431], [7.388, 9.374, 21.86], [10.415, 4.147, 17.71], [10.247, 0.624, 19.847], [2.104, 7.284, 12.735], [10.192, 2.384, 21.798], [2.466, 0.622, 20.039], [1.074, 9.288, 17.49], [4.997, 7.614, 19.846], [7.719, 7.627, 20.05], [2.646, 9.446, 16.268], [1.016, 6.966, 15.739], [6.343, 2.389, 17.808], [4.99, 4.119, 19.838], [2.136, 2.376, 21.849], [1.119, 2.324, 18.119], [5.184, 0.654, 17.733], [9.089, 9.378, 18.218], [2.48, 2.377, 16.698], [10.249, 7.638, 19.855], [3.868, 5.865, 18.153], [7.713, 4.128, 20.038], [3.58, 5.871, 20.321], [7.383, 2.374, 21.849], [8.831, 5.877, 20.334], [0.993, 4.126, 21.427], [2.558, 5.775, 16.494], [4.996, 0.616, 19.843], [3.881, 3.954, 16.332], [4.945, 5.865, 21.799], [5.119, 7.622, 17.747], [9.138, 0.319, 16.128], [10.438, 7.509, 17.634], [7.762, 5.961, 16.312], [4.941, 2.372, 21.796], [3.812, 9.412, 18.13], [3.625, 7.654, 16.268], [0.998, 7.627, 21.437], [0.993, 0.626, 21.432], [6.471, 4.302, 15.843], [3.582, 9.373, 20.326], [7.388, 5.87, 21.858], [8.826, 2.377, 20.324], [9.079, 5.909, 18.133], [10.198, 9.385, 21.818], [3.577, 2.373, 20.32], [3.831, 2.306, 18.246], [3.732, 0.679, 16.228], [6.462, 7.644, 16.282], [6.526, 0.542, 13.957], [5.802, 0.416, 12.109], [6.238, 4.121, 21.426], [10.405, 0.603, 17.716], [8.835, 9.377, 20.338], [2.467, 7.625, 20.042], [5.322, 4.125, 17.757], [1.13, 5.85, 18.01], [9.005, 7.712, 16.233], [6.331, 9.429, 18.049], [2.876, 5.337, 14.478], [8.186, 1.468, 14.047], [10.36, 0.375, 14.201], [7.701, 6.485, 14.203], [0.983, 5.883, 13.81], [1.319, 4.016, 16.19], [1.151, 0.934, 15.953], [7.893, 2.452, 16.212], [4.859, 4.405, 14.288]]}, "structure_after_r2SCAN": {"cell_angstrom": [10.5, 10.5, 27.0], "elements": "O Si O O O O O O Si Si O O O Si O O O Si O O Si O O O Si Si O Si Si Si Si O O O O O O Si Si O Si O Si O O O O O Si Si O O O Si O O O Si O O Si O Si O O Si Si O O O O O Hf O O O Hf O O O O O O O O O Hf O Hf O O O O O O O Hf O O O O O Hf O Hf O O O Hf O Hf Hf Hf O O O Hf O Hf Hf O O O Hf Hf O Hf O Hf O O Hf O O O Hf O Hf Hf Hf O Hf O O O O O Ho O Ho O O Ho Ho", "tags": "1100001100011111010100011011000110001000100101011100010010010101011010002121112222112222121221221112211112122222121211112112212221221111121221111111111111", "positions_angstrom": [[10.007, 4.152, 12.063], [0.746, 1.199, 9.196], [7.84, 9.416, 5.607], [8.157, 5.403, 7.397], [1.144, 0.239, 5.854], [3.814, 4.537, 5.595], [8.527, 8.529, 12.606], [6.904, 0.858, 9.552], [5.002, 1.686, 6.13], [2.759, 5.348, 6.557], [5.724, 2.92, 5.384], [5.071, 2.129, 13.545], [4.288, 0.073, 9.447], [3.171, 0.16, 10.643], [7.565, 5.228, 11.371], [5.094, 5.017, 12.412], [7.448, 3.324, 8.905], [9.148, 5.268, 11.205], [1.737, 1.59, 7.976], [3.092, 9.434, 11.713], [8.158, 5.497, 5.769], [0.932, 2.723, 5.656], [3.029, 6.828, 5.976], [9.44, 5.057, 9.646], [9.775, 8.227, 11.648], [9.995, 9.21, 8.66], [9.695, 8.575, 10.101], [10.012, 2.543, 11.578], [6.322, 9.556, 6.173], [4.019, 7.942, 6.591], [8.679, 4.283, 8.447], [5.404, 5.793, 9.917], [9.933, 6.595, 11.776], [1.177, 5.092, 6.456], [6.14, 9.698, 7.791], [0.122, 8.522, 5.611], [0.11, 1.681, 12.756], [4.744, 5.787, 8.453], [5.435, 4.437, 5.838], [9.903, 0.354, 8.709], [6.016, 5.83, 11.435], [5.652, 0.36, 5.513], [0.051, 3.935, 6.234], [5.865, 2.737, 10.98], [9.838, 3.474, 7.629], [8.465, 2.253, 11.166], [8.956, 8.503, 7.647], [1.662, 0.206, 10.088], [2.033, 8.727, 12.723], [7.207, 2.317, 10.163], [4.578, 7.365, 8.028], [5.369, 8.294, 5.76], [9.338, 4.465, 5.28], [7.286, 7.625, 13.313], [8.583, 6.984, 5.369], [2.973, 9.179, 6.501], [0.328, 2.427, 10.166], [1.333, 9.26, 6.458], [5.412, 1.902, 7.675], [2.037, 9.344, 14.22], [9.041, 8.372, 6.025], [3.498, 1.562, 11.426], [1.845, 1.586, 6.356], [6.82, 8.88, 14.267], [5.596, 4.886, 7.4], [5.023, 1.736, 11.947], [5.633, 0.51, 8.627], [3.397, 1.702, 5.947], [0.422, 9.146, 12.348], [3.217, 5.222, 8.14], [0.969, 8.95, 8.014], [6.674, 5.241, 5.14], [5.988, 7.324, 21.361], [6.278, 7.333, 12.058], [9.945, 5.586, 21.734], [8.875, 4.025, 16.085], [7.469, 9.011, 16.523], [8.884, 2.042, 17.984], [1.887, 9.082, 21.782], [4.692, 9.074, 21.731], [2.205, 3.827, 19.958], [9.986, 3.838, 19.771], [6.2, 0.293, 15.936], [6.166, 5.551, 17.856], [1.887, 5.576, 21.776], [7.461, 0.328, 19.97], [5.987, 0.325, 21.358], [7.133, 9.078, 21.787], [10.177, 3.856, 17.644], [9.992, 0.329, 19.774], [2.026, 7.154, 12.63], [9.937, 2.089, 21.725], [2.211, 0.327, 19.966], [0.834, 9.011, 17.432], [4.742, 7.319, 19.773], [7.464, 7.332, 19.977], [2.428, 9.138, 16.233], [0.816, 6.734, 15.647], [6.103, 2.122, 17.734], [4.734, 3.824, 19.765], [1.881, 2.081, 21.776], [0.88, 2.027, 18.058], [4.944, 0.385, 17.661], [8.843, 9.104, 18.153], [2.234, 2.09, 16.628], [9.994, 7.343, 19.782], [3.626, 5.563, 18.078], [7.458, 3.833, 19.964], [3.325, 5.576, 20.248], [7.128, 2.078, 21.776], [8.576, 5.582, 20.261], [0.737, 3.83, 21.354], [2.314, 5.484, 16.425], [4.74, 0.32, 19.77], [3.648, 3.672, 16.245], [4.69, 5.57, 21.726], [4.899, 7.329, 17.675], [8.898, 0.033, 16.051], [10.206, 7.245, 17.587], [7.558, 5.686, 16.262], [4.686, 2.077, 21.723], [3.569, 9.116, 18.062], [3.415, 7.354, 16.206], [0.743, 7.332, 21.364], [0.738, 0.331, 21.359], [6.241, 4.056, 15.771], [3.327, 9.077, 20.253], [7.133, 5.575, 21.785], [8.571, 2.082, 20.251], [8.838, 5.624, 18.06], [9.943, 9.09, 21.745], [3.322, 2.078, 20.247], [3.588, 2.031, 18.17], [3.488, 0.387, 16.181], [6.239, 7.35, 16.198], [6.374, 0.31, 13.899], [5.737, 0.284, 12.015], [5.983, 3.826, 21.353], [10.155, 0.319, 17.642], [8.58, 9.082, 20.265], [2.212, 7.33, 19.969], [5.075, 3.854, 17.69], [0.887, 5.581, 17.93], [8.785, 7.446, 16.199], [6.081, 9.152, 17.956], [2.658, 5.068, 14.393], [8.032, 1.222, 13.993], [10.135, 0.184, 14.134], [7.662, 6.298, 14.127], [0.866, 5.78, 13.681], [1.092, 3.739, 16.153], [0.892, 0.665, 15.876], [7.643, 2.19, 16.161], [4.646, 4.171, 14.238]]}, "notes_on_the_results": {"known_limit": "Where our DFT code holds a lanthanide's 4f shell in the core, it uses pslibrary's PAW files with an added f projector. That projector was set by agreement with VASP, so a repeat in VASP isn't wholly independent. "}, "run_times": ["melt and quench of 2 cells with the learned potential PET-MAD, 64 runs (154 atoms): 1,901 to 5,498 s each on 4 vCPUs (AMD EPYC, Intel Xeon).", "r²SCAN relaxation in our DFT code, 128 runs (154 atoms): 103 to 530 s each on 16 vCPUs (AMD EPYC, Intel Xeon).", "HSE06 single point in our DFT code, 4 runs (154 atoms): 610 to 1,066 s each on 16 vCPUs (AMD EPYC, Intel Xeon)."]}